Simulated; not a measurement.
{"material": "amorphous Ge₂₂Si₁₄Se₅₂Te₁₂", "family": "infrared chalcogenide glasses", "design": {"base": "Se", "second": "Si", "second_percent": 14, "third": "Te", "third_percent": 12, "fourth": "Ge", "fourth_percent": 22}, "nominal_atomic_percent": {"Ge": 22.0, "Se": 52.0, "Si": 14.0, "Te": 12.0}, "method": "One cell of this glass, which learned potentials quenched from the melt and DFT then relaxed. One cell's values scatter about the glass's. The melts were cooled under a load, which was chosen to bring six trial glasses near their measured densities. So fast a quench leaves more disorder than a real glass has, and the composition may really crystallise or unmix. VASP then calculated the cells in r²SCAN+rVV10 at one k-point, without spin. A cell counts as relaxed if no force is over 0.15 eV/Å. A learned potential proposes how the ions follow a strain or a field, and directions in which it slides are pinned. That can leave one cell's modulus a fifth too high. The moduli are Voigt's averages, an upper bound. Neighbours are counted within 0.4 Å of the sum of their covalent radii but not across four-membered rings, and their means are over the atoms. The mean bond length averages each kind of bond's median. The formation energy is from the elements' crystals and molecules, whose runs had their own cutoff and k-meshes, with no correction. The electrons' responses are plain r²SCAN's. The spectrum is of independent electrons on a finer mesh, with the empty bands raised by HSE06's shift. Tauc's line is fitted where α is 100,000 to 400,000 per cm. The index is at 1550 nm, from that spectrum alone. The index leaves out the defects' absorption, below the Tauc gap or under 0.25 eV in r²SCAN. A nearly gapless cell's index can be a fifth from the others'.", "check_against_measurements": {"summary": "Against measurements on chalcogenide films and glasses, this method's mean error, and its root-mean-square error in a change, were: density 3% low and 4% (32 cases, and 1 with no value); Young's modulus 14% low and 20% (32 cases); index 7% high and 11% (18 cases); dielectric constant κ 4% high and 24% (8 cases, and 2 with no value); Tauc gap 22% low and 29% (27 cases). Over amorphous materials of all sorts, they were 1% high and 2% for 50 bond lengths, and 1% high and 13% for 53 coordination numbers. Between like materials the Tauc gap did no better than predicting no change. There were too few cases to judge dielectric constant κ. No formation energy or thermal conductivity was compared.", "properties": {"density": {"bar": "met", "least_change_taken_as_resolved": "10%"}, "Young's modulus": {"bar": "missed, with an error in a change of 20%, against a bar of 13% and 44% for predicting no change", "least_change_taken_as_resolved": "22%"}, "refractive index": {"bar": "missed, with an error in a change of 11%, against a bar of 3.5% and 22% for predicting no change", "least_change_taken_as_resolved": "13%"}, "mean bond length": {"bar": "missed, with an error in a change of 2.7% among films, against a bar of 2% and 22% for predicting no change", "least_change_taken_as_resolved": "4%"}, "mean coordination number": {"bar": "missed, with an error in a change of 13% (15% among films), against a bar of 10% and 69% for predicting no change", "least_change_taken_as_resolved": "17%"}}, "failed": {"Tauc gap, between like materials": "an error in a change of 29%, against a bar of 9% and 24% for predicting no change"}}, "atoms_in_the_cell": {"Ge": 22, "Se": 52, "Si": 14, "Te": 12}, "density_g_per_cm3": 4.058, "youngs_modulus_gpa": 13.982, "mean_coordination": 2.7, "mean_bond_length_angstrom": 2.399, "formation_energy_ev_per_atom": -0.224, "static_dielectric_constant": 9.253, "refractive_index": 2.561, "tauc_gap_ev": 1.415, "bulk_modulus_gpa": 13.258, "shear_modulus_gpa": 5.279, "electronic_dielectric_constant": 6.284, "hse06_gap_between_levels_at_gamma_ev": 1.257, "failures": [], "structure_from_the_learned_potential": {"cubic_cell_side_angstrom": 14.55, "positions_angstrom": {"Ge": [[2.596, 2.794, 11.858], [10.291, 8.69, 7.554], [13.42, 4.182, 2.5], [4.943, 4.329, 9.99], [7.454, 10.584, 12.468], [2.294, 8.71, 0.675], [3.413, 6.457, 3.283], [10.986, 2.118, 12.738], [11.087, 11.452, 6.551], [8.925, 6.39, 14.302], [7.325, 6.065, 8.721], [10.668, 1.346, 10.438], [7.965, 7.371, 3.705], [13.879, 9.079, 12.941], [0.656, 5.743, 5.44], [13.71, 7.813, 9.537], [3.072, 6.506, 12.405], [1.099, 6.55, 8.541], [4.147, 9.793, 3.477], [3.038, 13.111, 5.396], [4.953, 12.419, 7.66], [7.809, 0.366, 12.264]], "Se": [[13.327, 7.129, 11.813], [8.794, 8.945, 13.78], [8.385, 1.223, 10.104], [10.35, 10.802, 8.68], [0.33, 4.282, 0.585], [10.551, 7.25, 1.505], [13.557, 10.802, 3.635], [1.951, 8.341, 3.147], [7.665, 9.431, 10.396], [0.576, 4.055, 11.586], [7.792, 0.445, 2.992], [6.792, 12.734, 9.075], [14.137, 2.456, 3.949], [3.624, 5.76, 1.034], [9.064, 4.369, 7.967], [4.899, 9.33, 1.006], [10.931, 11.199, 1.181], [14.143, 1.388, 9.241], [13.778, 8.585, 0.702], [11.537, 13.66, 10.601], [5.484, 0.471, 11.856], [8.075, 9.749, 2.939], [11.722, 4.376, 12.957], [1.474, 14.031, 3.839], [11.993, 14.139, 2.867], [14.346, 12.289, 0.327], [9.445, 12.591, 5.256], [11.298, 3.259, 1.945], [2.394, 4.589, 4.267], [1.98, 10.945, 5.509], [1.396, 7.739, 6.485], [12.731, 13.151, 6.507], [4.963, 13.661, 0.87], [11.534, 9.322, 5.629], [10.671, 1.639, 5.354], [14.216, 10.109, 8.907], [13.268, 1.115, 13.192], [4.599, 1.593, 3.92], [7.056, 1.335, 6.765], [4.234, 10.312, 8.575], [5.57, 4.867, 7.253], [5.503, 7.246, 12.72], [2.395, 1.0, 13.452], [3.236, 2.524, 9.621], [1.426, 9.892, 12.177], [4.215, 4.272, 12.668], [5.151, 11.102, 12.193], [7.093, 6.145, 1.433], [12.465, 10.832, 12.165], [7.679, 3.878, 4.423], [0.756, 13.18, 11.026], [5.623, 2.516, 0.516]], "Si": [[11.197, 13.999, 5.019], [5.331, 7.156, 0.396], [11.995, 1.757, 3.52], [9.617, 9.306, 1.39], [14.401, 11.061, 10.97], [5.9, 10.839, 10.027], [5.74, 0.863, 2.092], [7.384, 3.619, 6.687], [4.635, 0.808, 13.917], [6.8, 1.78, 4.56], [13.542, 0.046, 10.921], [13.134, 10.673, 1.405], [13.79, 3.505, 13.31], [1.042, 11.787, 3.633]], "Te": [[11.595, 6.673, 8.527], [5.287, 7.612, 4.699], [0.395, 4.259, 7.532], [13.21, 6.362, 3.873], [3.485, 6.728, 9.678], [8.819, 12.667, 13.143], [8.843, 1.897, 14.143], [12.001, 2.827, 8.822], [5.56, 12.4, 5.118], [7.86, 8.131, 6.928], [2.043, 11.469, 1.254], [3.086, 14.223, 7.693]]}}, "structure_relaxed_by_dft": {"cubic_cell_side_angstrom": 14.615, "positions_angstrom": {"Ge": [[2.666, 2.859, 11.912], [10.351, 8.66, 7.636], [13.498, 4.176, 2.541], [5.054, 4.395, 10.059], [6.625, 10.295, 12.783], [2.257, 8.712, 0.667], [3.381, 6.582, 3.324], [11.05, 2.061, 12.761], [10.996, 11.514, 6.716], [9.387, 6.464, 0.025], [7.473, 6.12, 8.897], [10.773, 1.269, 10.455], [8.069, 7.678, 3.454], [13.862, 9.062, 13.022], [0.69, 5.756, 5.526], [13.84, 7.81, 9.592], [3.125, 6.632, 12.435], [1.229, 6.602, 8.651], [3.984, 9.909, 3.494], [3.021, 13.175, 5.344], [5.119, 12.485, 7.473], [7.937, 0.109, 12.288]], "Se": [[13.224, 7.159, 11.83], [9.372, 8.751, 13.657], [8.488, 1.132, 10.138], [10.322, 10.741, 8.837], [0.344, 4.252, 0.612], [10.549, 7.468, 2.11], [13.552, 10.88, 3.639], [1.806, 8.369, 3.151], [7.241, 9.318, 10.503], [0.597, 4.058, 11.654], [7.87, 0.653, 2.999], [6.88, 12.715, 8.976], [14.208, 2.458, 4.014], [3.67, 5.793, 1.098], [9.153, 4.281, 8.176], [4.791, 9.36, 1.018], [10.984, 11.355, 1.13], [14.329, 1.288, 9.324], [13.694, 8.598, 0.732], [11.664, 13.669, 10.774], [5.613, 0.515, 11.868], [7.984, 9.982, 2.482], [11.807, 4.296, 13.138], [1.428, 14.086, 3.814], [11.952, 14.232, 3.009], [14.426, 12.299, 0.329], [9.363, 12.756, 5.484], [11.346, 3.28, 2.057], [2.453, 4.667, 4.331], [1.942, 11.011, 5.508], [1.332, 7.795, 6.568], [12.687, 13.183, 6.635], [5.027, 13.79, 0.877], [11.429, 9.439, 5.658], [10.73, 1.698, 5.509], [14.316, 10.117, 8.977], [13.383, 1.088, 13.237], [4.662, 1.732, 3.899], [7.075, 1.392, 6.79], [4.347, 10.346, 8.14], [5.679, 4.945, 7.425], [5.559, 7.304, 12.808], [2.479, 0.999, 13.425], [3.32, 2.628, 9.664], [1.397, 9.795, 12.289], [4.224, 4.393, 12.752], [4.584, 11.393, 11.744], [7.169, 6.233, 1.413], [12.539, 10.871, 12.217], [7.71, 4.046, 4.578], [0.846, 13.146, 11.092], [5.645, 2.569, 0.463]], "Si": [[11.167, 14.093, 5.173], [5.367, 7.203, 0.434], [12.038, 1.788, 3.651], [9.732, 9.395, 1.183], [14.504, 11.049, 11.063], [5.755, 10.874, 9.905], [5.798, 0.966, 2.071], [7.48, 3.659, 6.836], [4.728, 0.825, 13.911], [6.844, 1.932, 4.595], [13.7, 14.587, 11.023], [13.136, 10.742, 1.391], [13.893, 3.453, 13.375], [0.981, 11.84, 3.632]], "Te": [[11.807, 6.646, 8.423], [5.213, 7.802, 4.693], [0.592, 4.266, 7.636], [13.285, 6.328, 3.986], [3.636, 6.879, 9.697], [8.629, 12.358, 12.783], [8.954, 1.745, 14.144], [12.231, 2.777, 8.949], [5.515, 12.491, 4.849], [8.027, 7.904, 6.917], [2.052, 11.482, 1.286], [3.254, 14.35, 7.582]]}}, "run_times": ["melt and quench on a learned NEP in LAMMPS, and an anneal on PET-MAD-S 1.6, 6 runs (100 atoms): 958 to 1,168 s each on 4 vCPUs (AMD EPYC).", "r²SCAN+rVV10 relaxation in VASP, 6 runs (100 atoms): 623 to 1,052 s each on 16 vCPUs (AMD EPYC, Intel Xeon).", "r²SCAN response to a field in VASP, 4 runs (100 atoms): 1,238 to 2,096 s each on 16 vCPUs (AMD EPYC, Intel Xeon).", "r²SCAN+rVV10 force constants in VASP, 4 runs (100 atoms): 446 to 753 s each on 16 vCPUs (AMD EPYC, Intel Xeon).", "r²SCAN+rVV10 elastic constants in VASP, 6 runs (100 atoms): 613 to 1,453 s each on 16 vCPUs (AMD EPYC, Intel Xeon).", "HSE06 levels in VASP, 4 runs (100 atoms): 160 to 297 s each on 16 vCPUs (AMD EPYC, Intel Xeon).", "r²SCAN optical spectrum in VASP, 4 runs (100 atoms): 328 to 536 s each on 16 vCPUs (Intel Xeon)."]}